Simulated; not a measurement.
{"material": "amorphous Hf₀.₇Dy₀.₃O₁.₈₅ on 4H-SiC", "family": "amorphous insulators on GaN and silicon carbide", "design": {"channel": "4H-SiC", "host": "Hf", "guest": "Dy", "share": 0.3, "nitrogen": 0}, "what": "one cell of amorphous Hf₀.₇Dy₀.₃O₁.₈₅", "formula": "Dy10Hf24O63", "method": "Quenched from the melt with the learned potential PET-MAD, which also gave the vibrations, and relaxed with its cell in r²SCAN (our DFT code). The gap with vibrations is from one snapshot, so its difference from the gap at rest is noisy. A gap is at Γ. It passes over one filled level for every 20 anions, and up to as many empty ones that are spread over fewer than ten atoms. The optical permittivity is from r²SCAN in VASP.", "check_against_measurements": {"summary": "Barriers for holes were compared with 18 photoemission values from three groups, mostly of simple oxides on GaN. A change of insulator within one group's values was 0.63 eV off, against 1.03 eV for predicting no change, but among the metal oxides alone it was hardly better than predicting no change. Barriers for electrons failed the same check (1.6 eV off, no better than no change), and oxynitrides, the interface's own dipole and the other properties are unchecked.", "properties": {"barrier for holes": {"bar": "missed, with an error in a change of 0.63 eV, where 0.5 was allowed and predicting no change gives 1.03", "least_change_taken_as_resolved": "0.65 eV"}}, "failed": {"barrier for electrons": "an error in a change of 1.63 eV, against a bar of 0.50 and 1.60 for predicting no change"}}, "known_limit": "Against 12 measured cases on GaN and SiC, ten of this method's conduction edges were within about 0.8 eV, as often high as low. MgO's was about 3 eV too low, and that of an oxide of Al and Ti 1.5 eV too high. So a change in the barrier for electrons between insulators was no better than predicting none. Where our DFT code holds a lanthanide's 4f shell in the core, it uses pslibrary's PAW files with an added f projector. That projector was set by agreement with VASP, so a repeat in VASP isn't wholly independent.", "caveats": ["The learned potential treated Dy as Y. DFT has Dy with its 4f shell in the core, so the edges leave out any 4f levels.", "By our own rule, a cell is partly crystallised if its cations' strongest Bragg peak is over half a perfect crystal's. Glassy ones have 0.15 to 0.4 of it, and some lie between.", "The hybrid's gaps of these glasses can miss those of real films by about 2 eV either way. Silica's is 9.9 eV against a measured 8.9 (Afanas'ev and Stesmans, 2000), and MgO's barriers on GaN are 2.3 eV for holes and 0.1 for electrons, against a measured 1.2 and 2.8 (Supardan and colleagues, 2019)."], "quench_ps": 13.8, "partly_crystallised": false, "density_g_cm3": 8.882, "optical_permittivity_zz": 4.064, "gap_ev": {"r2scan": 4.639, "hse06": 5.703, "dielectric_dependent_pbe0": 6.414, "dielectric_dependent_pbe0_with_vibrations": 6.126}, "cations": {"Dy": {"anions_around": 7.4, "median_bond_angstrom": 2.314}, "Hf": {"anions_around": 6.25, "median_bond_angstrom": 2.102}}, "largest_force_left_ev_angstrom": 0.016, "structure_from_learned_potential": {"lattice_angstrom": [[10.923, 0.0, 0.0], [0.0, 10.923, 0.0], [0.0, 0.0, 10.923]], "sites_fractional": [["O", 0.5831, 0.4588, 0.5605], ["Dy", 0.8893, 0.7071, 0.4444], ["O", 0.6869, 0.7847, 0.5563], ["O", 0.7931, 0.5562, 0.5872], ["Hf", 0.4426, 0.1896, 0.0485], ["O", 0.4707, 0.6147, 0.7489], ["O", 0.6975, 0.6271, 0.8158], ["Hf", 0.1035, 0.7441, 0.2079], ["O", 0.0349, 0.0247, 0.1094], ["O", 0.9357, 0.8593, 0.5769], ["O", 0.2362, 0.8326, 0.1175], ["O", 0.7789, 0.6196, 0.073], ["O", 0.9185, 0.3887, 0.4099], ["O", 0.7416, 0.8741, 0.9113], ["Dy", 0.2046, 0.9932, 0.9984], ["Hf", 0.0898, 0.4756, 0.3683], ["O", 0.7622, 0.9827, 0.1258], ["O", 0.0675, 0.3895, 0.1956], ["Hf", 0.7534, 0.0367, 0.2952], ["O", 0.2494, 0.1802, 0.6629], ["O", 0.1145, 0.365, 0.5364], ["O", 0.5112, 0.6532, 0.4642], ["Hf", 0.7143, 0.2257, 0.0901], ["Hf", 0.1243, 0.5717, 0.8967], ["Hf", 0.9414, 0.1407, 0.807], ["O", 0.5486, 0.098, 0.6831], ["O", 0.7872, 0.3994, 0.1335], ["O", 0.3512, 0.1112, 0.9053], ["O", 0.5948, 0.1184, 0.9657], ["O", 0.184, 0.9136, 0.5834], ["O", 0.607, 0.3982, 0.3262], ["O", 0.3159, 0.5139, 0.5396], ["Hf", 0.4456, 0.4712, 0.4181], ["Dy", 0.4108, 0.7262, 0.1383], ["O", 0.4939, 0.8138, 0.9708], ["O", 0.0488, 0.8473, 0.3488], ["Hf", 0.4487, 0.0361, 0.3123], ["O", 0.21, 0.6098, 0.2859], ["O", 0.9965, 0.6357, 0.7806], ["Hf", 0.3753, 0.7473, 0.8341], ["Hf", 0.9463, 0.2415, 0.5307], ["O", 0.9991, 0.9605, 0.8682], ["O", 0.8364, 0.1894, 0.2253], ["O", 0.4915, 0.8756, 0.7422], ["O", 0.6658, 0.3701, 0.7825], ["Hf", 0.6355, 0.5236, 0.184], ["Hf", 0.613, 0.9943, 0.8352], ["O", 0.1102, 0.5889, 0.0771], ["O", 0.745, 0.2667, 0.5414], ["O", 0.1026, 0.1865, 0.9114], ["Hf", 0.7416, 0.4334, 0.4474], ["Dy", 0.7622, 0.9711, 0.5755], ["Hf", 0.6099, 0.7799, 0.3668], ["O", 0.4268, 0.3201, 0.7636], ["O", 0.6075, 0.991, 0.4127], ["Hf", 0.8999, 0.9251, 0.025], ["O", 0.4414, 0.2916, 0.5006], ["Dy", 0.8445, 0.481, 0.7784], ["Hf", 0.0534, 0.9781, 0.4761], ["O", 0.0601, 0.603, 0.5086], ["Dy", 0.0718, 0.8279, 0.7293], ["O", 0.3405, 0.0725, 0.4517], ["Hf", 0.6145, 0.6332, 0.6313], ["Dy", 0.3504, 0.0027, 0.6591], ["O", 0.3419, 0.0891, 0.1625], ["Hf", 0.6636, 0.7178, 0.9728], ["Dy", 0.2682, 0.4644, 0.1496], ["O", 0.4425, 0.536, 0.2353], ["Dy", 0.0019, 0.2178, 0.1107], ["Hf", 0.2593, 0.2618, 0.828], ["Hf", 0.5723, 0.2794, 0.6466], ["O", 0.2705, 0.3735, 0.3407], ["O", 0.3102, 0.6192, 0.9637], ["O", 0.545, 0.5809, 0.0268], ["O", 0.97, 0.4595, 0.9443], ["Hf", 0.9286, 0.524, 0.113], ["O", 0.9299, 0.3022, 0.7098], ["O", 0.4452, 0.8581, 0.297], ["Hf", 0.1724, 0.531, 0.6305], ["O", 0.7285, 0.5996, 0.3473], ["O", 0.9935, 0.0871, 0.6375], ["O", 0.8544, 0.1861, 0.9724], ["O", 0.5845, 0.1337, 0.2122], ["Dy", 0.5129, 0.4546, 0.8811], ["O", 0.873, 0.0731, 0.4399], ["O", 0.9691, 0.7722, 0.0784], ["O", 0.1793, 0.4298, 0.7937], ["O", 0.7844, 0.8571, 0.3481], ["O", 0.0984, 0.1555, 0.4254], ["O", 0.6079, 0.7239, 0.1902], ["O", 0.7721, 0.0546, 0.7598], ["Hf", 0.2595, 0.2429, 0.4841], ["O", 0.5642, 0.3387, 0.0627], ["O", 0.3246, 0.3322, 0.0036], ["O", 0.2179, 0.6727, 0.7454], ["O", 0.9723, 0.6047, 0.2798], ["O", 0.2517, 0.8922, 0.8275]]}, "structure_after_r2scan": {"lattice_angstrom": [[10.857, -0.009, -0.067], [-0.009, 10.873, 0.025], [-0.067, 0.025, 10.955]], "sites_fractional": [["O", 0.5823, 0.4595, 0.561], ["Dy", 0.8889, 0.7083, 0.4455], ["O", 0.6871, 0.7845, 0.5497], ["O", 0.792, 0.5595, 0.5898], ["Hf", 0.4458, 0.1904, 0.0496], ["O", 0.463, 0.6133, 0.7431], ["O", 0.6866, 0.6203, 0.8182], ["Hf", 0.1011, 0.7468, 0.2094], ["O", 0.0377, 0.0244, 0.1114], ["O", 0.9312, 0.8623, 0.5775], ["O", 0.2328, 0.8338, 0.1168], ["O", 0.7749, 0.6093, 0.068], ["O", 0.9191, 0.391, 0.4137], ["O", 0.7402, 0.8718, 0.9156], ["Dy", 0.2048, 0.9945, 0.9957], ["Hf", 0.0921, 0.4789, 0.3702], ["O", 0.7622, 0.0006, 0.1198], ["O", 0.0697, 0.3923, 0.1982], ["Hf", 0.7541, 0.0371, 0.2961], ["O", 0.253, 0.1799, 0.6626], ["O", 0.1186, 0.3641, 0.5372], ["O", 0.5101, 0.6525, 0.46], ["Hf", 0.7202, 0.2194, 0.0907], ["Hf", 0.1211, 0.5726, 0.8974], ["Hf", 0.944, 0.143, 0.8077], ["O", 0.5539, 0.0943, 0.6797], ["O", 0.7926, 0.3944, 0.1395], ["O", 0.3553, 0.111, 0.9052], ["O", 0.5966, 0.1199, 0.9642], ["O", 0.1826, 0.9115, 0.5836], ["O", 0.6069, 0.396, 0.3274], ["O", 0.3168, 0.516, 0.5348], ["Hf", 0.4447, 0.4691, 0.414], ["Dy", 0.4078, 0.7249, 0.135], ["O", 0.4904, 0.8147, 0.9702], ["O", 0.0466, 0.8452, 0.3526], ["Hf", 0.4485, 0.0357, 0.3118], ["O", 0.2103, 0.6116, 0.2862], ["O", 0.9871, 0.6463, 0.795], ["Hf", 0.3727, 0.7464, 0.8323], ["Hf", 0.9471, 0.2424, 0.5325], ["O", 0.0024, 0.9603, 0.8735], ["O", 0.845, 0.1877, 0.2285], ["O", 0.4947, 0.8715, 0.7406], ["O", 0.6719, 0.3655, 0.7808], ["Hf", 0.6341, 0.5146, 0.1786], ["Hf", 0.6137, 0.9938, 0.8371], ["O", 0.1078, 0.5938, 0.0775], ["O", 0.7449, 0.2662, 0.5416], ["O", 0.107, 0.1852, 0.9113], ["Hf", 0.742, 0.4358, 0.4495], ["Dy", 0.7537, 0.9748, 0.5774], ["Hf", 0.611, 0.7758, 0.3605], ["O", 0.4301, 0.3203, 0.7619], ["O", 0.608, 0.9938, 0.4131], ["Hf", 0.8994, 0.9281, 0.0263], ["O", 0.4429, 0.2891, 0.4992], ["Dy", 0.8442, 0.4833, 0.7804], ["Hf", 0.0508, 0.9772, 0.4776], ["O", 0.0595, 0.6026, 0.5133], ["Dy", 0.0672, 0.8302, 0.7309], ["O", 0.3397, 0.0692, 0.4507], ["Hf", 0.6104, 0.6356, 0.6289], ["Dy", 0.3496, 0.0, 0.6577], ["O", 0.3416, 0.0902, 0.1613], ["Hf", 0.6595, 0.716, 0.9764], ["Dy", 0.2654, 0.4641, 0.148], ["O", 0.4413, 0.5341, 0.2325], ["Dy", 0.0068, 0.2183, 0.1127], ["Hf", 0.2631, 0.262, 0.8279], ["Hf", 0.5741, 0.2775, 0.6451], ["O", 0.2724, 0.3728, 0.3399], ["O", 0.3056, 0.6239, 0.9641], ["O", 0.5373, 0.5796, 0.0255], ["O", 0.9723, 0.4552, 0.9466], ["Hf", 0.9293, 0.5231, 0.1145], ["O", 0.9311, 0.3048, 0.71], ["O", 0.4483, 0.8581, 0.291], ["Hf", 0.1779, 0.5295, 0.6306], ["O", 0.7273, 0.5997, 0.3464], ["O", 0.9967, 0.0882, 0.6407], ["O", 0.8599, 0.1887, 0.9729], ["O", 0.5835, 0.1341, 0.2121], ["Dy", 0.5218, 0.4563, 0.8746], ["O", 0.8698, 0.0726, 0.4442], ["O", 0.9569, 0.7737, 0.0891], ["O", 0.1802, 0.4299, 0.7943], ["O", 0.7839, 0.8571, 0.339], ["O", 0.0962, 0.1549, 0.4258], ["O", 0.6095, 0.7228, 0.1827], ["O", 0.7749, 0.0527, 0.7642], ["Hf", 0.2598, 0.2401, 0.4834], ["O", 0.5715, 0.34, 0.0626], ["O", 0.3275, 0.333, 0.0031], ["O", 0.2112, 0.6733, 0.7455], ["O", 0.9715, 0.6046, 0.2817], ["O", 0.2523, 0.8941, 0.8239]]}, "run_times": ["r²SCAN and HSE06 on the channel's crystal in our DFT code (8 atoms): 8 s on 16 vCPUs (Intel Xeon).", "melt, quench and vibrations of the glass with PET-MAD, 6 runs (97 atoms): 1,526 to 1,654 s each on 4 vCPUs (AMD EPYC).", "r²SCAN relaxation of the glass in our DFT code, 6 runs (97 atoms): 229 to 455 s each on 16 vCPUs (Intel Xeon).", "levels of the glass in our DFT code, once with HSE06 and twice with dielectric-dependent PBE0, 6 runs (97 atoms): 571 to 974 s each on 16 vCPUs (Intel Xeon).", "melt and quench of the insulator on the channel with PET-MAD, 10 runs (274 atoms): 1,124 to 3,062 s each on 16 vCPUs (AMD EPYC).", "r²SCAN relaxation of the stack in our DFT code, 10 runs (370 atoms): 253 to 727 s each on 16 vCPUs (Intel Xeon)."]}